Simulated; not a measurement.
{"formula": "C10H16N10S2Zn", "space_group": "C2/c", "property": "spin–orbit splittings at the band edges", "method": {"name": "r²SCAN with spin–orbit coupling", "program": "dft", "known_error": "In our tests on 11 semiconductors with no atom heavier than tellurium, r²SCAN's split-off energies were typically 5% under the measured ones (in Carrier and Wei, arXiv:cond-mat/0403409), while its gaps are usually too narrow, and its spin splittings have had only one test against measurement (Sakano et al., arXiv:1205.3005)."}, "notes": ["The bands, and so the gap, were made self-consistent with spin–orbit coupling, with no atom moved.", "The crystal has an inversion, which with time reversal keeps every level twofold, so no band's spins are split.", "Coordinates of k are in the reciprocal axes of the conventional cell.", "The remaining notes are on the crystal's structure and ground state.", "In a crystal of molecules, the gap in r²SCAN+rVV10 was typically 35 to 45% narrower than by G₀W₀ in our tests."], "structure": {"cell": {"a": 14.731, "b": 9.29, "c": 13.317, "beta": 105.99}, "sites": [["Zn", "4e", 0, 0.1839, 0.25], ["C", "8f", 0.0459, 0.2938, 0.4719], ["C", "8f", 0.1266, 0.051, 0.9393], ["C", "8f", 0.1591, 0.0158, 0.8472], ["C", "8f", 0.1795, 0.4656, 0.3137], ["C", "8f", 0.2446, 0.0047, 0.7362], ["N", "8f", 0.0154, 0.2851, 0.3803], ["N", "8f", 0.1164, 0.0674, 0.2683], ["N", "8f", 0.17, 0.0755, 0.1985], ["N", "8f", 0.1911, 0.3581, 0.0985], ["N", "8f", 0.2401, 0.0636, 0.8292], ["H", "8f", 0.0497, 0.0514, 0.9187], ["H", "8f", 0.1522, -0.0283, 1.0013], ["H", "8f", 0.1102, 0.4702, 0.2571], ["H", "8f", 0.1316, 0.42, 0.0795], ["H", "8f", 0.1824, 0.4567, 0.8758], ["H", "8f", 0.1534, 0.1561, 0.9699], ["H", "8f", 0.1884, 0.3577, 0.348], ["H", "8f", 0.1774, 0.2647, 0.1329], ["S", "8f", 0.0861, 0.307, 0.5968]], "relaxed_in": "r²SCAN+rVV10", "starting_structure": "a measured one from the Crystallography Open Database"}, "values": {"r²SCAN_gap_without_the_coupling_eV": 4.75, "r²SCAN_gap_with_the_coupling_eV": 4.75, "valence_top_at": "near k = (0, 0.5, 0)", "conduction_bottom_at": "near k = (1, 0, −0.04)", "valence_spin_splitting_meV": 0, "valence_spin_splitting_coefficient_α_eV_Å": 0, "conduction_spin_splitting_meV": 0, "conduction_spin_splitting_coefficient_α_eV_Å": 0}, "ground_state": {"method": "r²SCAN+rVV10", "program": "dft", "energy_above_hull_meV_per_atom": 217, "magnetic_order": "none"}, "notes_on_the_results": {"notes": ["Without the coupling, neither edge is a threefold level that lies clear of the other bands, so no split-off energy is given.", "The remaining notes are on the crystal's structure and ground state.", "Its volume ends 7% smaller and its cell's b ends 8% shorter than in the measured structure from which it began. The calculation leaves out thermal and zero-point expansion."]}, "run_times": {"this_property": ["r²SCAN single point, 2 runs (78 atoms): 5 s (15 k-points) and 18 s (48 k-points) on 16 vCPUs.", "r²SCAN single point with band energies, 3 runs (78 atoms, 15 k-points): from 12 s (bands at 15 k-points) to 39 s (bands at 50 k-points) on 16 vCPUs, summing to 76 s.", "r²SCAN+SOC single point with band energies (78 atoms, 15 k-points, with a search for the band edges over many further k-points): 23 s on 16 vCPUs (AMD EPYC).", "Together these used 33 vCPU-minutes."]}}